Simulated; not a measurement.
{"formula": "Zr3Al", "space_group": "Pm-3m", "property": "the elastic constants, and the bulk, shear and Young's moduli", "method": {"name": "small strains, starting from the crystal as relaxed in rev-vdW-DF2", "program": "VASP 6.6.1", "run_in": "rev-vdW-DF2", "as_run": ["VASP strained the relaxed crystal, in rev-vdW-DF2."], "in_general": "The cell is strained slightly along each independent direction, its atoms are relaxed, and the elastic constants are read from the stresses, in the ground state's own method and magnetic order. The moduli are Hill's means for a dense polycrystal at 0 K. They say how a perfect crystal gives at first, and nothing of when it yields or breaks. Our DFT code, VASP or ABINIT gives the forces and stresses, and our own scripts fit the constants to them. Outside our DFT code they also relax the atoms, and they correct VASP's stress for its cutoff."}, "notes": ["VASP strained the relaxed crystal, in rev-vdW-DF2."], "values": {"bulk_modulus_in_GPa": 104, "shear_modulus_in_GPa": 57, "Young's_modulus_in_GPa": 144}, "structure": {"cell": {"a": 4.355}, "sites": [["Zr", "3c", 0, 0.5, 0.5], ["Al", "1a", 0, 0, 0]], "relaxed_in": "rev-vdW-DF2", "starting_structure": "a calculated one from the Materials Project"}, "notes_on_the_results": {"notes": ["Elastic constants in GPa (atoms relaxed under strains of about 2%): C₁₁ = 152, C₁₂ = 79.2, C₄₄ = 76.3.", "A polycrystal, by Hill's mean: bulk modulus 104 GPa, shear modulus 56.8 GPa, Young's modulus 144 GPa, Poisson's ratio 0.27."]}, "run_times": {"this_calculation": ["The learned potential PET-OMat, finite-difference Hessian to precondition DFT's relaxation, 2 runs (4 atoms): 1 s each on 4 vCPUs (AMD EPYC).", "VASP, rev-vdW-DF2 relaxation in a fixed cell for the elastic constants, 2 runs (4 atoms, 17×17×17 k-mesh, 1 step): 2.8 to 4.2 min each on 16 vCPUs (AMD EPYC).", "Together these used 1.9 vCPU-hours."]}}